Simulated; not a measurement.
{"formula": "KAg2AsCl6", "space_group": "R3", "property": "spin–orbit splittings at the band edges", "method": {"name": "r²SCAN with spin–orbit coupling", "program": "dft", "known_error": "In our tests on 11 semiconductors with no atom heavier than tellurium, r²SCAN's split-off energies were typically 5% under the measured ones (in Carrier and Wei, arXiv:cond-mat/0403409), while its gaps are usually too narrow, and its spin splittings have had only one test against measurement (Sakano et al., arXiv:1205.3005)."}, "notes": ["The bands, and so the gap, were made self-consistent with spin–orbit coupling, with no atom moved.", "Coordinates of k are in the reciprocal axes of the conventional cell.", "The remaining notes are on the crystal's structure and ground state.", "r²SCAN+rVV10 puts Cu's and Ag's filled d levels too high, so such a compound's gap is typically 1 to 2 eV too narrow, and can close."], "caution": "The crystal's structure or ground state is in some doubt; see the notes after the results.", "values": {"r²SCAN_gap_without_the_coupling_eV": 2.94, "r²SCAN_gap_with_the_coupling_eV": 2.86, "valence_top_at": "near k = (0, 0.03, 0.01)", "conduction_bottom_at": "near k = (0, 0.03, 0.01)", "valence_spin_splitting_meV": 0, "valence_spin_splitting_coefficient_α_eV_Å": "under 0.05", "conduction_spin_splitting_meV": 16, "conduction_spin_splitting_coefficient_α_eV_Å": 0.27}, "structure": {"cell": {"a": 6.933, "c": 18.473}, "sites": [["K", "3a", 0, 0, 0], ["Ag", "3a", 0, 0, 0.1907], ["Ag", "3a", 0, 0, 0.7309], ["As", "3a", 0, 0, 0.5277], ["Cl", "9b", 0.0212, 0.3472, 0.1145], ["Cl", "9b", 0.0865, 0.722, 0.2726]], "relaxed_in": "r²SCAN+rVV10", "starting_structure": "a calculated one from the Alexandria database"}, "ground_state": {"method": "r²SCAN+rVV10", "program": "dft", "energy_above_hull_meV_per_atom": 62, "magnetic_order": "none"}, "notes_on_the_results": {"notes": ["Without the coupling, the conduction edge at Γ has three levels within 348 meV. With it, the second pair of levels there lies 322 meV higher than the first, and the third 461 meV higher. The closest fit to one threefold level has a split-off energy of 227 meV. That doesn't count as a value, since levels so far apart may be unrelated, and fit by chance.", "Without the coupling, the valence edge isn't a threefold level that lies clear of the other bands, so it gets no split-off energy.", "Spins at the valence edge: the band's two branches lie within 1 meV of each other. Near Γ they have no splitting that is linear in k, or one with a coefficient under 0.05 eV Å. The fit gives about 0.040, which is too small to be resolved here.", "Spins at the conduction edge: the band's two branches lie 16 meV apart. The edge lies 0.029 Å⁻¹ from Γ, where time reversal makes them meet, and 5.0 meV lower than the band there. Near Γ they part by 2αk, with a linear coefficient α of 0.27 eV Å across [0 0 1] and next to nothing along it. The spins circle round the point at right angles to k, in Rashba's pattern. Their component along any one axis makes up at most 50% of their squared length, with each direction of k weighted by its splitting squared. Rashba's pattern makes up 93% of the spins' squared length, with the same weights.", "The remaining notes are on the crystal's structure and ground state.", "The crystal's relaxation moved far from the starting structure."]}, "run_times": {"this_property": ["r²SCAN single point, 2 runs (10 atoms): 5 s (50 k-points) and 21 s (162 k-points) on 4 vCPUs.", "r²SCAN single point with band energies, 2 runs (10 atoms, 50 k-points): 11 s (bands at 10 k-points) and 22 s (bands at 40 k-points) on 4 vCPUs (Intel Xeon).", "r²SCAN+SOC single point with band energies (10 atoms, 50 k-points, with a search for the band edges over many further k-points): 13 s on 16 vCPUs (AMD EPYC).", "Together these used 7.4 vCPU-minutes."]}}